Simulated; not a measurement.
{"formula": "Ga2Se3", "space_group": "Cc", "property": "an insulator's gap by self-consistent GW, the same whatever the starting functional", "method": {"name": "QSGW, starting from the crystal as relaxed in r²SCAN", "program": "VASP 6.6.1; our DFT code", "as_run": ["QSGW, by VASP on top of our DFT code's G₀W₀, on the structure that r²SCAN relaxed in our DFT code, without spin–orbit coupling or phonons. Starting from HSE06, the levels and orbitals are iterated in both G and the screening."], "by_quantity": ["band gap, least direct gap: QSGW"], "in_general": "Quasiparticle self-consistent GW iterates the levels and orbitals until they reproduce themselves, so it doesn't depend on the starting functional. Its screening lacks the attraction between electrons and holes and is too weak, so its gaps were 0.55 eV wider than measured ones on average over 154 crystals (Großmann and colleagues, 2025). Spin–orbit coupling and phonons, which both narrow gaps, are left out. Our DFT code calculates the first step and VASP the further cycles. Our own scripts extrapolate the first step in plane waves and k-points, add the cycles' change, corrected for their coarse mesh, and interpolate onto denser bands."}, "notes": ["QSGW, by VASP on top of our DFT code's G₀W₀, on the structure that r²SCAN relaxed in our DFT code, without spin–orbit coupling or phonons. Starting from HSE06, the levels and orbitals are iterated in both G and the screening."], "structure": {"cell": {"a": 6.727, "b": 11.829, "c": 6.696, "beta": 108.6}, "sites": [["Ga", "4a", 0, 0.085, 0], ["Ga", "4a", 0.032, 0.2514, 0.5036], ["Se", "4a", 0.1342, 0.4146, 0.3631], ["Se", "4a", 0.145, 0.2565, 0.8898], ["Se", "4a", 0.1617, 0.0782, 0.3849]], "relaxed_in": "r²SCAN", "starting_structure": "a measured one from the Crystallography Open Database"}, "values": {"band_gap_by_QSGW_in_eV": 2.88, "least_direct_gap_by_QSGW_in_eV": 2.88}, "notes_on_the_results": {"notes": ["Band gap by QSGW: 2.88 eV, direct, at Γ.", "Between the two edge states HSE06 gives a gap of 2.11 eV, one step of GW from it gives 2.65 and QSGW gives 2.88."], "on_the_method": {"caveats": ["The numerical error is about ±0.09 eV, its largest part from the first step's extrapolations."], "uncertainty_of_the_calculation": {"band gap": "0.09 eV"}}}, "run_times": {"this_calculation": ["Our DFT code, G₀W₀@HSE06 quasiparticle energies with their ground state (10 atoms, 12 k-points, 647 bands, 100 eV screening cutoff): 1.9 min on 4 vCPUs (AMD EPYC).", "Our DFT code, G₀W₀@HSE06 quasiparticle energies with their ground state (10 atoms, 24 k-points, 647 bands, 100 eV screening cutoff): 66 s on 16 vCPUs (AMD EPYC).", "Our DFT code, G₀W₀@r²SCAN quasiparticle energies with their ground state, 3 runs (10 atoms, 4 k-points): from 10 s (647 bands, 100 eV screening cutoff) to 47 s (1,305 bands, 165 eV screening cutoff) on 4 vCPUs (AMD EPYC), summing to 84 s.", "Our DFT code, G₀W₀@r²SCAN quasiparticle energies with their ground state (10 atoms, 4 k-points, 2,494 bands, 260 eV screening cutoff): 31 s on 16 vCPUs (AMD EPYC).", "Our DFT code, r²SCAN single point with band energies (10 atoms, 36 k-points, bands at 9 k-points): 20 s on 4 vCPUs (Intel Xeon)."]}}